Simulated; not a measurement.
{"formula": "La3Ga5SnO14", "space_group": "P321", "property": "shifts of the vibrations at Γ with pressure", "method": {"name": "harmonic modes at Γ, from force constants by perturbation theory in r²SCAN, in cells with 2% less and more volume, with the shape and atoms relaxed", "program": "The DFT code, with our own scripts for the modes and their slopes", "known_error": "In our tests on 14 insulators without moments, half of 62 measured slopes, all under 10 cm⁻¹ per GPa, were met within 0.4, and nine in ten within 1.1."}, "notes": ["A Grüneisen parameter is −d ln ν/d ln V, and a slope is that times the frequency over the bulk modulus, both at zero pressure and 0 K.", "A line whose frequency is imaginary or zero is given no shift.", "In our tests, two codes' Grüneisen parameters differed by up to 0.15 for lines above 170 cm⁻¹, and mostly by up to 0.4 for those from 90 to 150, and none under 90 was compared. For a line near 90 cm⁻¹ that pressure softens fast, they were −5.9 and −4.4.", "Polar modes are taken at their transverse frequencies.", "A negative frequency is an imaginary one.", "The values leave out spin–orbit coupling.", "The remaining notes are on the crystal's structure and ground state.", "The gap in r²SCAN is typically 20 to 30% too narrow, by our tests."], "caution": "Some of these results are doubtful; see the notes after them.", "values": {"highest_mode_slope_cm-1_per_GPa": 4.6, "highest_mode_gruneisen_parameter": 0.82, "least_gruneisen_parameter_of_modes_from_50_cm-1": -1.15, "modes": [{"frequency_cm-1": -21, "symmetry": "A2", "allowed_in": "infrared", "gruneisen_parameter": null, "slope_cm-1_per_GPa": null, "kinetic_energy_and_motion": "O 64%, La 27%"}, {"frequency_cm-1": 88, "symmetry": "E", "allowed_in": "Raman and infrared", "gruneisen_parameter": 2.6, "slope_cm-1_per_GPa": 1.7, "kinetic_energy_and_motion": "La 68%, Ga 21%"}, {"frequency_cm-1": 95, "symmetry": "E", "allowed_in": "Raman and infrared", "gruneisen_parameter": 1.3, "slope_cm-1_per_GPa": 0.9, "kinetic_energy_and_motion": "La 45%, Ga 28%"}, {"frequency_cm-1": 102, "symmetry": "E", "allowed_in": "Raman and infrared", "gruneisen_parameter": -0.7, "slope_cm-1_per_GPa": -0.5, "kinetic_energy_and_motion": "La 42%, Ga 27%, O 26%"}, {"frequency_cm-1": 103, "symmetry": "A2", "allowed_in": "infrared", "gruneisen_parameter": -0.6, "slope_cm-1_per_GPa": -0.4, "kinetic_energy_and_motion": "O 38%, Sn 30%, Ga 23%"}, {"frequency_cm-1": 116, "symmetry": "E", "allowed_in": "Raman and infrared", "gruneisen_parameter": 1.3, "slope_cm-1_per_GPa": 1.1, "kinetic_energy_and_motion": "Ga 41%, La 38%, O 21%"}, {"frequency_cm-1": 117, "symmetry": "A1", "allowed_in": "Raman", "gruneisen_parameter": 1.3, "slope_cm-1_per_GPa": 1.1, "kinetic_energy_and_motion": "La 87%"}, {"frequency_cm-1": 142, "symmetry": "A2", "allowed_in": "infrared", "gruneisen_parameter": 1.6, "slope_cm-1_per_GPa": 1.6, "kinetic_energy_and_motion": "La 72%, Ga 22%"}, {"frequency_cm-1": 153, "symmetry": "E", "allowed_in": "Raman and infrared", "gruneisen_parameter": -0.7, "slope_cm-1_per_GPa": -0.7, "kinetic_energy_and_motion": "O 52%, Ga 18%, Sn 17%"}, {"frequency_cm-1": 171, "symmetry": "A1", "allowed_in": "Raman", "gruneisen_parameter": 0.95, "slope_cm-1_per_GPa": 1.2, "kinetic_energy_and_motion": "Ga 69%, O 31%"}, {"frequency_cm-1": 175, "symmetry": "E", "allowed_in": "Raman and infrared", "gruneisen_parameter": 0.79, "slope_cm-1_per_GPa": 1.0, "kinetic_energy_and_motion": "Ga 44%, O 38%, La 17%"}, {"frequency_cm-1": 176, "symmetry": "A2", "allowed_in": "infrared", "gruneisen_parameter": -1.15, "slope_cm-1_per_GPa": -1.5, "kinetic_energy_and_motion": "O 45%, Ga 45%"}, {"frequency_cm-1": 193, "symmetry": "E", "allowed_in": "Raman and infrared", "gruneisen_parameter": 1.91, "slope_cm-1_per_GPa": 2.7, "kinetic_energy_and_motion": "O 40%, La 23%, Ga 20%"}, {"frequency_cm-1": 202, "symmetry": "A2", "allowed_in": "infrared", "gruneisen_parameter": 1.12, "slope_cm-1_per_GPa": 1.7, "kinetic_energy_and_motion": "Ga 44%, O 29%, La 25%"}, {"frequency_cm-1": 204, "symmetry": "A1", "allowed_in": "Raman", "gruneisen_parameter": 0.75, "slope_cm-1_per_GPa": 1.1, "kinetic_energy_and_motion": "Ga 59%, O 31%"}, {"frequency_cm-1": 229, "symmetry": "E", "allowed_in": "Raman and infrared", "gruneisen_parameter": 1.17, "slope_cm-1_per_GPa": 1.9, "kinetic_energy_and_motion": "O 58%, Ga 39%"}, {"frequency_cm-1": 235, "symmetry": "E", "allowed_in": "Raman and infrared", "gruneisen_parameter": 0.86, "slope_cm-1_per_GPa": 1.5, "kinetic_energy_and_motion": "O 58%, Ga 41%"}, {"frequency_cm-1": 243, "symmetry": "A1", "allowed_in": "Raman", "gruneisen_parameter": 0.98, "slope_cm-1_per_GPa": 1.8, "kinetic_energy_and_motion": "O 95%"}, {"frequency_cm-1": 265, "symmetry": "E", "allowed_in": "Raman and infrared", "gruneisen_parameter": 0.53, "slope_cm-1_per_GPa": 1.0, "kinetic_energy_and_motion": "Ga 46%, O 34%, Sn 18%"}, {"frequency_cm-1": 269, "symmetry": "A2", "allowed_in": "infrared", "gruneisen_parameter": 1.11, "slope_cm-1_per_GPa": 2.2, "kinetic_energy_and_motion": "Ga 40%, O 35%, La 16%"}, {"frequency_cm-1": 280, "symmetry": "E", "allowed_in": "Raman and infrared", "gruneisen_parameter": 0.99, "slope_cm-1_per_GPa": 2.0, "kinetic_energy_and_motion": "O 60%, Ga 35%"}, {"frequency_cm-1": 305, "symmetry": "E", "allowed_in": "Raman and infrared", "gruneisen_parameter": 1.17, "slope_cm-1_per_GPa": 2.6, "kinetic_energy_and_motion": "O 89%"}, {"frequency_cm-1": 309, "symmetry": "E", "allowed_in": "Raman and infrared", "gruneisen_parameter": 0.73, "slope_cm-1_per_GPa": 1.6, "kinetic_energy_and_motion": "O 77%, Ga 18%"}, {"frequency_cm-1": 311, "symmetry": "A2", "allowed_in": "infrared", "gruneisen_parameter": 1.22, "slope_cm-1_per_GPa": 2.8, "kinetic_energy_and_motion": "Sn 35%, O 32%, Ga 24%"}, {"frequency_cm-1": 337, "symmetry": "A1", "allowed_in": "Raman", "gruneisen_parameter": 0.49, "slope_cm-1_per_GPa": 1.2, "kinetic_energy_and_motion": "O 76%, Ga 22%"}, {"frequency_cm-1": 345, "symmetry": "E", "allowed_in": "Raman and infrared", "gruneisen_parameter": 0.93, "slope_cm-1_per_GPa": 2.3, "kinetic_energy_and_motion": "O 90%"}, {"frequency_cm-1": 429, "symmetry": "E", "allowed_in": "Raman and infrared", "gruneisen_parameter": 1.11, "slope_cm-1_per_GPa": 3.5, "kinetic_energy_and_motion": "O 94%"}, {"frequency_cm-1": 463, "symmetry": "E", "allowed_in": "Raman and infrared", "gruneisen_parameter": 1.1, "slope_cm-1_per_GPa": 3.7, "kinetic_energy_and_motion": "O 80%, Ga 16%"}, {"frequency_cm-1": 488, "symmetry": "A2", "allowed_in": "infrared", "gruneisen_parameter": 1.08, "slope_cm-1_per_GPa": 3.9, "kinetic_energy_and_motion": "O 80%, Ga 19%"}, {"frequency_cm-1": 489, "symmetry": "E", "allowed_in": "Raman and infrared", "gruneisen_parameter": 1.12, "slope_cm-1_per_GPa": 4.0, "kinetic_energy_and_motion": "O 86%; stretches Ga–O"}, {"frequency_cm-1": 506, "symmetry": "A1", "allowed_in": "Raman", "gruneisen_parameter": 1.08, "slope_cm-1_per_GPa": 4.0, "kinetic_energy_and_motion": "O 81%, Ga 19%; stretches Ga–O"}, {"frequency_cm-1": 510, "symmetry": "A2", "allowed_in": "infrared", "gruneisen_parameter": 1.34, "slope_cm-1_per_GPa": 5.0, "kinetic_energy_and_motion": "O 84%"}, {"frequency_cm-1": 545, "symmetry": "E", "allowed_in": "Raman and infrared", "gruneisen_parameter": 1.01, "slope_cm-1_per_GPa": 4.0, "kinetic_energy_and_motion": "O 88%"}, {"frequency_cm-1": 567, "symmetry": "A1", "allowed_in": "Raman", "gruneisen_parameter": 1.19, "slope_cm-1_per_GPa": 4.9, "kinetic_energy_and_motion": "O 98%"}, {"frequency_cm-1": 594, "symmetry": "E", "allowed_in": "Raman and infrared", "gruneisen_parameter": 1.23, "slope_cm-1_per_GPa": 5.3, "kinetic_energy_and_motion": "O 91%; stretches Ga–O"}, {"frequency_cm-1": 618, "symmetry": "A2", "allowed_in": "infrared", "gruneisen_parameter": 1.41, "slope_cm-1_per_GPa": 6.4, "kinetic_energy_and_motion": "O 85%; stretches Ga–O"}, {"frequency_cm-1": 642, "symmetry": "E", "allowed_in": "Raman and infrared", "gruneisen_parameter": 1.04, "slope_cm-1_per_GPa": 4.9, "kinetic_energy_and_motion": "O 90%; stretches Ga–O"}, {"frequency_cm-1": 655, "symmetry": "A2", "allowed_in": "infrared", "gruneisen_parameter": 0.76, "slope_cm-1_per_GPa": 3.7, "kinetic_energy_and_motion": "O 89%; stretches Ga–O"}, {"frequency_cm-1": 659, "symmetry": "A1", "allowed_in": "Raman", "gruneisen_parameter": 0.78, "slope_cm-1_per_GPa": 3.8, "kinetic_energy_and_motion": "O 91%; stretches Ga–O"}, {"frequency_cm-1": 688, "symmetry": "A1", "allowed_in": "Raman", "gruneisen_parameter": 0.98, "slope_cm-1_per_GPa": 5.0, "kinetic_energy_and_motion": "O 97%; stretches Ga–O"}, {"frequency_cm-1": 691, "symmetry": "E", "allowed_in": "Raman and infrared", "gruneisen_parameter": 1.23, "slope_cm-1_per_GPa": 6.2, "kinetic_energy_and_motion": "O 89%; stretches Ga–O"}, {"frequency_cm-1": 719, "symmetry": "E", "allowed_in": "Raman and infrared", "gruneisen_parameter": 0.87, "slope_cm-1_per_GPa": 4.6, "kinetic_energy_and_motion": "O 95%; stretches Ga–O"}, {"frequency_cm-1": 739, "symmetry": "A2", "allowed_in": "infrared", "gruneisen_parameter": 0.83, "slope_cm-1_per_GPa": 4.5, "kinetic_energy_and_motion": "O 94%; stretches Ga–O"}, {"frequency_cm-1": 756, "symmetry": "A1", "allowed_in": "Raman", "gruneisen_parameter": 0.82, "slope_cm-1_per_GPa": 4.6, "kinetic_energy_and_motion": "O 95%; stretches Ga–O"}], "bulk_modulus_GPa": 137, "percent_change_of_axes_for_1_percent_of_volume": {"a": 0.4, "c": 0.21}}, "structure": {"cell": {"a": 8.281, "c": 5.167}, "sites": [["La", "3e", 0.4279, 0, 0], ["Ga", "2d", "1/3", "2/3", 0.4697], ["Ga", "3f", 0.7558, 0, 0.5], ["Sn", "1a", 0, 0, 0], ["O", "2d", "1/3", "2/3", 0.8191], ["O", "6g", 0.0828, 0.2266, 0.7585], ["O", "6g", 0.147, 0.6886, 0.3049]], "relaxed_in": "r²SCAN", "starting_structure": "a measured one from the Crystallography Open Database"}, "ground_state": {"method": "r²SCAN", "program": "dft", "energy_above_hull_meV_per_atom": 0, "magnetic_order": "none"}, "notes_on_the_results": {"notes": ["The lowest frequency is too near zero to tell whether the crystal would distort, since for such a vibration a real one under 60 cm⁻¹ can't be told from an imaginary one.", "Its harmonic spectrum, by frozen waves, has a mode of 20i cm⁻¹ at Γ, so the crystal may distort at 0 K, and all of this is for the undistorted structure."]}, "run_times": {"this_property": ["r²SCAN relaxation in a fixed cell, 5 runs (23 atoms, 175 k-points): from 20 s (3 steps) to 37 s (5 steps) on 16 vCPUs (AMD EPYC), summing to 2.3 min.", "r²SCAN DFPT Γ-point phonons with their ground state, 3 runs (23 atoms, 36 k-points): 37 to 57 s each on 16 vCPUs (AMD EPYC), summing to 2.2 min.", "Together these used 73 vCPU-minutes."]}}